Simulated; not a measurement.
{"formula": "Ca3Zr2NbN6", "space_group": "C2/m", "property": "plasma frequency and Fermi velocity", "method": {"name": "r²SCAN", "program": "The DFT code and BoltzTraP2 26.3.1", "known_error": "In our tests on 28 metals, its plasma frequencies missed the measured ones by 13% in the median and were mostly too high, most of all in the magnets Fe and FeSn, at 1.7 and 2.6 times the measured."}, "notes": ["BoltzTraP2 interpolated the bands from 433 irreducible k-points. The sums over the Fermi surface are at 300 K, without spin–orbit coupling. The plasma frequency is Drude's, unscreened. All electrons are taken to have one mean free path λ, which isn't calculated. Correlations that make electrons heavier are left out."], "structure": {"cell": {"a": 5.649, "b": 9.783, "c": 5.88, "beta": 108.7}, "sites": [["Ca", "2a", 0, 0, 0], ["Ca", "4g", 0, 0.3336, 0], ["Zr", "4h", 0, 0.1666, 0.5], ["Nb", "2d", 0, 0.5, 0.5], ["N", "4i", 0.2471, 0, 0.7138], ["N", "8j", 0.2333, 0.338, 0.714]], "relaxed_in": "r²SCAN", "starting_structure": "a calculated one from the Alexandria database"}, "values": {"plasma_frequency_eV": 3.52, "rms_fermi_velocity_1e5_m_per_s": 6.02, "resistivity_times_mean_free_path_1e-16_ohm_m2": 24.3, "lowest_plasma_frequency_eV": 3.38, "highest_plasma_frequency_eV": 3.7, "resistivity_times_mean_free_path_along_best_axis_1e-16_ohm_m2": 22.0, "resistivity_times_mean_free_path_along_worst_axis_1e-16_ohm_m2": 26.3}, "ground_state": {"method": "r²SCAN", "program": "dft", "energy_above_hull_meV_per_atom": 8, "magnetic_order": "none"}, "notes_on_the_results": {"notes": ["The plasma frequency is 3.70 eV at 7° from the normal to the bc plane, 3.46 along b and 3.38 at 7° from c, with a root mean square of 3.52. On their own k-mesh, these sums have 0.17 states per eV and atom at the Fermi level.", "The resistivity times λ is 22.0 × 10⁻¹⁶ Ω m² at 7° from the normal to the bc plane, 25.0 along b and 26.3 at 7° from c, with a harmonic mean of 24.3.", "The remaining notes are on the crystal's structure and ground state.", "The ground state's Fermi level lies about 1.0 eV above a gap of about 0.6 eV, with 1 electron between them for every 12 atoms."]}, "run_times": {"this_property": ["r²SCAN single point with band energies, 3 runs (12 atoms, 288 k-points): from 11 s (bands at 150 k-points) to 23 s (bands at 433 k-points) on 16 vCPUs (AMD EPYC), summing to 52 s.", "BoltzTraP2, band interpolation and Boltzmann transport, 2 runs (12 atoms, 3 bands): 4 s (150 irreducible k-points) and 5 s (433 irreducible k-points) on 4 vCPUs (AMD EPYC).", "Together these used 14 vCPU-minutes."]}}